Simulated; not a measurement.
{"formula": "Cs3NdPm2Te6", "space_group": "C2/m", "property": "band gap", "method": {"name": "HSE06, without phonons or spin–orbit coupling, but for the values that name the coupling", "program": "our DFT code", "known_error": "In our tests on six semiconductors with 4f electrons in the core, HSE06's gap was narrower than the measured one, mostly an edge of absorption, by 0.35 eV on average and by up to 0.6."}, "notes": ["HSE06's band edges were sought on its k-mesh, at points where the ground state's bands lie at or near their edges, and where its own levels pointed to a narrower gap. So a place that symmetry doesn't fix is usually taken from those bands, and is only rough.", "Real 4f levels can lie within the gap, and absorb light below it.", "Coordinates of k are in the reciprocal axes of the conventional cell.", "The remaining notes are on the crystal's structure and ground state.", "Nd and Pm are calculated as trivalent, with their 4f electrons held in the core, so those moments and levels are left out. Their PAW files are pslibrary's, regenerated with an added f projector that was set by agreement with VASP.", "The ground state's values with spin–orbit coupling are our DFT code's without it, plus the changes that VASP finds in r²SCAN, since our DFT code can't add it with our PAW files that hold 4f electrons in the core."], "caution": "The crystal's structure or ground state is in some doubt; see the notes after the results.", "values": {"band_gap_eV": 1.87, "gap_type": "indirect", "valence_top_at": "Γ", "conduction_bottom_at": "zone-boundary point k = (0.5, 0.5, −0.5)", "least_direct_gap_eV": 2.43, "least_direct_gap_at": "near k = (0.51, 0.3, −0.45)", "band_gap_with_spin_orbit_eV": 1.58, "least_direct_gap_with_spin_orbit_eV": 2.3}, "structure": {"cell": {"a": 7.975, "b": 13.813, "c": 9.268, "beta": 106.67}, "sites": [["Cs", "2a", 0, 0, 0], ["Cs", "4g", 0, 0.3339, 0], ["Nd", "2d", 0, 0.5, 0.5], ["Pm", "4h", 0, 0.1667, 0.5], ["Te", "4i", 0.2305, 0, 0.6962], ["Te", "8j", 0.233, 0.3325, 0.6965]], "relaxed_in": "r²SCAN+rVV10", "starting_structure": "a calculated one from the Alexandria database"}, "ground_state": {"method": "r²SCAN+rVV10", "program": "our DFT code", "energy_above_hull_meV_per_atom": 0, "band_gap_eV": 1.5, "band_gap_with_spin_orbit_eV": 1.21, "magnetic_order_without_4f_moments": "none"}, "notes_on_the_results": {"notes": ["The gap with spin–orbit coupling is HSE06's, less the 0.29 eV that the coupling takes from the gap in VASP's r²SCAN on this structure. That is only an estimate, and may be too wide, since VASP's band edges weren't searched for. The least direct gap with it is estimated in the same way. The coupling can't be added in our DFT code, since our PAW files with 4f electrons in the core are only scalar-relativistic.", "The remaining notes are on the crystal's structure and ground state.", "The ground state's band edges weren't searched for again with spin–orbit coupling, so its gap with that may be too wide."]}, "run_times": {"this_property": ["Our DFT code, HSE06 single point with band energies (12 atoms, 36 k-points, bands at 5 k-points): 4.5 min on 32 vCPUs (Intel Xeon)."]}}